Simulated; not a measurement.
{"formula": "Ca2Pd2Sn3", "space_group": "C2/m", "property": "plasma frequency and Fermi velocity", "method": {"name": "r²SCAN", "program": "The DFT code and BoltzTraP2 26.3.1", "known_error": "In our tests on 28 metals, its plasma frequencies missed the measured ones by 13% in the median and were mostly too high, most of all in the magnets Fe and FeSn, at 1.7 and 2.6 times the measured."}, "notes": ["BoltzTraP2 interpolated the bands from 1016 irreducible k-points. The sums over the Fermi surface are at 300 K, without spin–orbit coupling. The plasma frequency is Drude's, unscreened. All electrons are taken to have one mean free path λ, which isn't calculated. Correlations that make electrons heavier are left out."], "values": {"plasma_frequency_eV": 4.42, "rms_fermi_velocity_1e5_m_per_s": 6.48, "resistivity_times_mean_free_path_1e-16_ohm_m2": 17.4, "lowest_plasma_frequency_eV": 4.14, "highest_plasma_frequency_eV": 4.89, "resistivity_times_mean_free_path_along_best_axis_1e-16_ohm_m2": 13.9, "resistivity_times_mean_free_path_along_worst_axis_1e-16_ohm_m2": 20.7}, "structure": {"cell": {"a": 10.981, "b": 4.397, "c": 7.445, "beta": 115.55}, "sites": [["Ca", "4i", 0.3518, 0, 0.2106], ["Pd", "4i", 0.3678, 0, 0.7791], ["Sn", "2a", 0, 0, 0], ["Sn", "4i", 0.1249, 0, 0.4541]], "relaxed_in": "r²SCAN", "starting_structure": "a calculated one from the Alexandria database"}, "ground_state": {"method": "r²SCAN", "program": "dft", "energy_above_hull_meV_per_atom": 71, "magnetic_order": "none"}, "notes_on_the_results": {"notes": ["The plasma frequency is 4.89 eV at 2° from the normal to the bc plane, 4.18 along b and 4.14 at 2° from c, with a root mean square of 4.42. On their own k-mesh, these sums have 0.41 states per eV and atom at the Fermi level.", "The resistivity times λ is 13.9 × 10⁻¹⁶ Ω m² at 8° from the normal to the bc plane, 19.1 along b and 20.7 at 8° from c, with a harmonic mean of 17.4."]}, "run_times": {"this_property": ["r²SCAN single point with band energies, 5 runs (7 atoms, 288 k-points): from 10 s (bands at 352 k-points) to 19 s (bands at 1,016 k-points) on 16 vCPUs (AMD EPYC), summing to 68 s.", "BoltzTraP2, band interpolation and Boltzmann transport, 3 runs (7 atoms): from 8 s (4 bands, 137 irreducible k-points) to 11 s (5 bands, 1,016 irreducible k-points) on 4 vCPUs (AMD EPYC), summing to 27 s.", "Together these used 20 vCPU-minutes."]}}